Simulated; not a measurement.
{"formula": "SnTeSe4", "space_group": "C2/m", "property": "Seebeck coefficient against doping and temperature", "of": {"carriers": "holes"}, "method": {"name": "Boltzmann equation at a constant relaxation time, on r²SCAN's bands with spin–orbit coupling and without rVV10", "program": "The DFT code and BoltzTraP2 26.3.1", "known_error": "In our tests on 18 doped crystals with gaps under 1 eV in r²SCAN, it missed 76 measured coefficients by 24 μV/K in the median, and nine in ten by under 100."}, "notes": ["BoltzTraP2 interpolated the bands from 664 k-points that symmetry leaves distinct, and misses further points near the edges by about 1 meV.", "The undoped values hang on the gap, and the coefficient above all on the assumption that electrons and holes have the same relaxation time.", "Each mass is that of one parabolic band with as many holes and the same conductivity or Seebeck coefficient. Those are of the holes alone, and count the undoped crystal's own among them.", "The values without an axis are for grains of all orientations side by side. In so low a symmetry the axes are the conductivity's principal ones, which are found anew at each doping and temperature.", "While one sign of carrier conducts, the coefficient depends on how the relaxation time changes with energy, and not on its length. The second set of values has scattering in proportion to the density of states, which in doped crystals missed measurements by more, nearly always falling short, and sometimes had the wrong sign.", "Doping only moves the Fermi level in the static crystal's bands, which is crude at 10²¹ per cm³. Phonon drag and polarons are left out, and whether the crystal can be so doped or so heated isn't calculated."], "caution": "Some of these results are doubtful; see the notes after them.", "values": {"net_doping_per_cm3": [1e+18, 1e+19, 1e+20, 1e+21], "seebeck_coefficient_microvolt_per_K": {"300 K": [402, 303, 148, 50], "600 K": [-19, 158, 238, 96], "900 K": [-35, 3, 211, 128]}, "seebeck_coefficient_with_scattering_by_density_of_states_microvolt_per_K": {"300 K": [281, 224, 65, 30], "600 K": [-128, -6, 139, 54], "900 K": [-115, -98, 71, 78]}, "seebeck_coefficient_by_axis_microvolt_per_K": {"best conducting": {"300 K": [446, 305, 148, 46], "600 K": [96, 242, 237, 86], "900 K": [36, 75, 231, 116]}, "second": {"300 K": [384, 305, 152, 55], "600 K": [-179, -2, 246, 104], "900 K": [-152, -122, 198, 143]}, "third": {"300 K": [317, 298, 142, 56], "600 K": [26, 181, 230, 110], "900 K": [37, 71, 183, 138]}}, "conductivity_over_relaxation_time_1e18_per_ohm_m_s": {"300 K": [0.06, 0.51, 4.8, 38], "600 K": [0.8, 0.88, 4.4, 36], "900 K": [3.1, 3.1, 4.8, 34]}, "conductivity_over_relaxation_time_by_axis_1e18_per_ohm_m_s": {"best conducting": {"300 K": [0.095, 0.85, 8.0, 62], "600 K": [0.99, 1.3, 7.2, 57], "900 K": [3.9, 4.0, 7.4, 52]}, "second": {"300 K": [0.043, 0.37, 3.5, 31], "600 K": [0.86, 0.75, 3.3, 30], "900 K": [3.5, 3.3, 3.8, 29]}, "third": {"300 K": [0.041, 0.32, 2.9, 20], "600 K": [0.55, 0.62, 2.6, 21], "900 K": [1.9, 2.0, 3.2, 21]}}, "undoped_seebeck_coefficient_microvolt_per_K": {"300 K": -56, "600 K": -41, "900 K": -39}, "undoped_seebeck_coefficient_with_scattering_by_density_of_states_microvolt_per_K": {"300 K": -182, "600 K": -140, "900 K": -116}, "undoped_seebeck_coefficient_by_axis_microvolt_per_K": {"best conducting": {"300 K": 144, "600 K": 73, "900 K": 31}, "second": {"300 K": -268, "600 K": -194, "900 K": -155}, "third": {"300 K": -63, "600 K": 5, "900 K": 33}}, "undoped_conductivity_over_relaxation_time_1e18_per_ohm_m_s": {"300 K": 0.033, "600 K": 0.81, "900 K": 3.1}, "undoped_conductivity_over_relaxation_time_by_axis_1e18_per_ohm_m_s": {"best conducting": {"300 K": 0.038, "600 K": 0.98, "900 K": 3.9}, "second": {"300 K": 0.036, "600 K": 0.89, "900 K": 3.6}, "third": {"300 K": 0.024, "600 K": 0.55, "900 K": 1.9}}, "undoped_carriers_of_each_sign_per_cm3": {"300 K": 2.6e+17, "600 K": 7.3e+18, "900 K": 3.2e+19}, "fermi_level_below_the_valence_band_top_eV": {"300 K": [-0.08, -0.02, 0.07, 0.23], "600 K": [-0.12, -0.09, 0.02, 0.22], "900 K": [-0.14, -0.13, -0.04, 0.2]}, "conductivity_mass_in_electron_masses": {"300 K": [0.54, 0.55, 0.59, 0.75], "600 K": [0.63, 0.63, 0.65, 0.78], "900 K": [0.71, 0.71, 0.72, 0.83]}, "seebeck_mass_in_electron_masses": {"300 K": [1.0, 1.1, 1.3, 1.7], "600 K": [1.4, 1.4, 1.5, 1.7], "900 K": [1.6, 1.6, 1.6, 1.6]}, "highest_power_factor_over_relaxation_time_1e10_W_per_m_K2_s": {"300 K": 13, "600 K": 36, "900 K": 57}, "doping_at_that_power_factor_per_cm3": {"300 K": 4e+20, "600 K": 5e+20, "900 K": 8e+20}, "seebeck_coefficient_at_that_power_factor_microvolt_per_K": {"300 K": 92, "600 K": 136, "900 K": 146}, "with_a_coefficient_of_at_least_100_microvolt_per_K": {"highest_power_factor_over_relaxation_time_1e10_W_per_m_K2_s": {"300 K": 13}, "doping_at_that_power_factor_per_cm3": {"300 K": 3e+20}, "seebeck_coefficient_at_that_power_factor_microvolt_per_K": {"300 K": 101}}, "gap_of_these_bands_eV": 0.22}, "structure": {"cell": {"a": 12.688, "b": 3.883, "c": 6.71, "beta": 100.12}, "sites": [["Sn", "2a", 0, 0, 0], ["Te", "2d", 0, 0.5, 0.5], ["Se", "4i", 0.1316, 0, 0.3676], ["Se", "4i", 0.3716, 0, 0.114]], "relaxed_in": "r²SCAN+rVV10", "starting_structure": "a calculated one from the Open Quantum Materials Database"}, "ground_state": {"method": "r²SCAN+rVV10", "program": "dft", "energy_above_hull_meV_per_atom": 15, "magnetic_order": "none"}, "notes_on_the_results": {"notes": ["The undoped crystal's own electrons and holes change the coefficient by 10 μV/K or more up to 10¹⁸ per cm³ at 300 K, up to 10¹⁹ at 600 K and up to 10²⁰ at 900 K, and the second set's often at heavier doping and lower temperature too. Those values, of which some even have their sign reversed, hang on the gap, and on giving electrons and holes the same relaxation time. r²SCAN usually makes a gap too narrow. HSE06 gives these bands a gap of 0.47 eV.", "The bands have a gap of 0.22 eV, against a gap of 0.22 eV without spin–orbit coupling.", "Within 0.3 eV of their top, the valence bands have maxima at a point near k = (0.01, 0.15, −0.5) (2 valleys) and at a point near k = (0.02, 0.25, 0) (2 valleys, 0.09 eV lower). Here k is in the reciprocal axes of the conventional cell. Valleys with a barrier of under 15 meV between them count as one.", "The highest power factor is sought among the dopings of 10¹⁷ to 10²¹ per cm³ that give the coefficient the carriers' own sign, and leave the Fermi level within 0.5 eV of the gap. At 300 K its coefficient is under 100 μV/K in size, so the carriers' own conduction of heat would leave a poor thermoelectric.", "The remaining notes are on the crystal's structure and ground state.", "The crystal's relaxation began in space group P-1 with 6 atoms in the primitive cell, and ended within 0.03 Å of the higher symmetry of space group C2/m.", "In r²SCAN+rVV10, a gap as narrow as this crystal's is often half the real one, or less."]}, "run_times": {"this_property": ["r²SCAN single point, 2 runs (6 atoms): 13 s (60 k-points) and 32 s (264 k-points) on 4 vCPUs (AMD EPYC).", "r²SCAN single point with band energies (6 atoms, 128 k-points, bands at 429 k-points): 12 s on 16 vCPUs (AMD EPYC).", "r²SCAN single point with band energies, 2 runs (6 atoms, 128 k-points): 23 s (bands at 30 k-points) and 24 s (bands at 59 k-points) on 4 vCPUs (AMD EPYC).", "r²SCAN+SOC single point with band energies, 3 runs (6 atoms, 128 k-points): from 19 s (bands at 267 k-points) to 38 s (bands at 133 k-points) on 16 vCPUs, summing to 79 s.", "BoltzTraP2, band interpolation and Boltzmann transport (6 atoms, 5 bands, 664 irreducible k-points): 11 s on 4 vCPUs (AMD EPYC).", "BoltzTraP2, band interpolation and search for valleys (6 atoms, 5 bands, 664 irreducible k-points): 8 s on 4 vCPUs (AMD EPYC).", "Together these used 32 vCPU-minutes."]}}